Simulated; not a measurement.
{"formula": "CuInTeS", "space_group": "I2_12_12_1", "property": "band gap", "method": {"name": "HSE06, without phonons or spin–orbit coupling, but for the values that name the coupling", "program": "dft", "known_error": "In our tests on 80 compounds of Cu or Ag, HSE06 missed the measured gap by 0.35 eV on average, and was usually too narrow."}, "notes": ["The change that spin–orbit coupling makes to the gap is from HSE06 made self-consistent with it.", "The remaining notes are on the crystal's structure and ground state.", "The ground state's two gaps alone don't show whether spin–orbit coupling has inverted the bands."], "structure": {"cell": {"a": 5.834, "b": 5.889, "c": 11.711}, "sites": [["Cu", "4c", 0, 0.25, 0.1512], ["In", "4c", 0, 0.25, 0.6344], ["Te", "4b", 0.25, 0.4557, 0], ["S", "4a", 0.2295, 0, 0.25]], "relaxed_in": "r²SCAN+rVV10", "starting_structure": "a calculated one, made by putting other elements into a structure from the Materials Project or the Crystallography Open Database and relaxing it with the learned potential PET-OMat"}, "values": {"band_gap_eV": 0.81, "gap_type": "direct", "valence_top_at": "Γ", "conduction_bottom_at": "Γ", "least_direct_gap_eV": 0.81, "band_gap_with_spin_orbit_eV": 0.68, "least_direct_gap_with_spin_orbit_eV": 0.68}, "ground_state": {"method": "r²SCAN+rVV10", "program": "dft", "energy_above_hull_meV_per_atom": 47, "band_gap_eV": 0.21, "band_gap_with_spin_orbit_eV": 0.12, "magnetic_order": "none"}, "run_times": {"this_property": ["HSE06 single point with band energies, 2 runs (8 atoms, 75 k-points): 24 s (bands at 4 k-points) and 27 s (bands at 2 k-points) on 16 vCPUs (AMD EPYC).", "HSE06 single point (8 atoms, 75 k-points): 46 s on 16 vCPUs (AMD EPYC).", "HSE06+SOC single point (8 atoms, 75 k-points): 91 s on 16 vCPUs (AMD EPYC).", "HSE06+SOC single point with band energies (8 atoms, 75 k-points, bands at 4 k-points): 2.5 min on 32 vCPUs (AMD EPYC).", "Together these used 2.2 vCPU-hours."]}}